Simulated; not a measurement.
{"material": "amorphous SiO₂/largely crystalline HfO₂ with an oxide layer of 75% Tb and 25% Mg", "family": "dipole layers between amorphous silica and largely crystalline hafnia", "design": {"dopant": "Tb", "codopant": "Mg", "share": 25}, "added_cations_1e14_per_cm2": {"Mg": 1.81, "Tb": 5.44}, "method": "Learned potentials made this structure. NEP89 quenched the two films, and PET-MAD relaxed them, and then, with every mass set to 25 u, melted the middle of the stack at 5000 K, held it at 3200 K for 4.5 ps, cooled it to 1400 K in 9 ps and then to 100 K, and relaxed it. r²SCAN in our DFT code at 500 eV (PAW, Γ point, dipole correction) then relaxed it for up to 12 steps, towards 0.12 eV/Å. Atoms tagged 0 stayed where the potentials put them, and those tagged 2 moved as one body. The undoped stacks' and crystalline oxides' values were calculated beforehand in our DFT code, with the same PAW files. A threshold shift is the vacuum step of a blank, which is the same stack with a layer of HfO₂, less this stack's. The learned potential is poor for open 4f shells, so it melted Y in place of Tb, and only the DFT relaxation tells the two apart. There Tb is trivalent, with its 4f electrons held in the core, so their levels are left out of the gap.", "check_against_measurements": "This method missed its check: for six elements, differences between mean shifts were 0.32 V off, where 0.25 was allowed and predicting no change gives 0.44. That supports a large change's direction, and not its size. The other quantities are unchecked. No measured shift was compared for Tb.", "limits": "There is no silicon channel, gate metal or fixed charge, and the layer was put at the interface by hand. The potentials have no explicit long-range electrostatics. PET-MAD's energies favour large dipoles more than r²SCAN's do, so it probably exaggerates differences between layers. The slab's free faces can set its gap. The melt's height is fixed by an assumed volume for each oxide, which the added thickness mostly repeats.", "note": "This is one small glass. Its step scatters from glass to glass by 0.6 to 1.2 V, depending on the layer, so only the mean of many is a prediction. A state's shares are as our DFT code divides it among the atoms, and another division would give other shares.", "caution": "Some of these results are doubtful; see the notes after them.", "zero_of_the_shifts": "The blank only adds HfO₂ to HfO₂, which should shift nothing, yet its vacuum step lies 0.26 ± 0.05 V from that of the stack with no layer, for an unknown cause. So the zero of these shifts is unsure by about that much, and those from the blank were mostly more negative than the measured ones.", "threshold_shift_of_all_cells_V": {"mean": -0.389, "standard_error": 0.071, "cells": 128, "mean_from_the_stack_with_no_layer": -0.124}, "r2SCAN": {"vacuum_step_hafnia_less_silica_eV": -0.915, "slab_gap_eV": 4.226, "highest_filled_state_shares": {"Si": 0.0, "O": 0.94, "Hf": 0.05, "Mg": 0.0, "Tb": 0.01}, "lowest_empty_state_shares": {"Si": 0.0, "O": 0.46, "Hf": 0.51, "Mg": 0.0, "Tb": 0.02}, "threshold_shift_V": -0.686, "largest_force_left_eV_per_angstrom": 0.376, "dopants": {"Mg": {"effective_coordination_number": 3.94, "oxygen_bond_angstrom": 1.962, "share_of_its_oxygens_on_Si": 0.83, "share_of_its_oxygens_on_Hf": 0.17}, "Tb": {"effective_coordination_number": 5.27, "oxygen_bond_angstrom": 2.277, "share_of_its_oxygens_on_Si": 0.4, "share_of_its_oxygens_on_Hf": 0.64}}, "Si_O_Si_bridges": 42, "oxygens_on_one_Si": 12, "O_O_bonds": 0}, "structure_from_the_learned_potentials": {"cell_angstrom": [10.5, 10.5, 29.0], "elements": "Si Si Si Si O Si O O O O O O O O Si O Si O O O O Si Si O Si O Si Si O Si O Si O O Si O O Si Si O Si O O O Si O Si O O O O O O O O Si O O O Si O O O O O O Si O O O Si O O O O Hf Hf Hf O O Hf O Hf O Hf O O Hf O O Hf Hf O O Hf Hf O O Hf Hf O O O O Hf O O Hf O Hf O O Hf O O O O O O O Hf O O O O Hf Hf O O O O O Hf Hf O O O O O O O O Hf Hf Mg O Tb Tb O O O O Mg Tb Tb O O O Tb Tb O O O", "tags": "1011010101001010100110011001000000101001000111001101111100101101010111101222222221111221111221211111112211122121212122121112112122111222121222221111111111111111111", "positions_angstrom": [[5.965, 2.538, 11.868], [0.029, 0.477, 6.37], [7.038, 10.366, 10.599], [1.219, 1.137, 9.915], [0.359, 4.674, 5.731], [9.534, 2.55, 11.1], [9.82, 3.483, 7.753], [9.639, 1.004, 11.808], [0.684, 6.24, 7.94], [6.586, 3.89, 12.436], [0.181, 1.954, 5.718], [3.672, 9.9, 8.022], [10.231, 7.617, 10.122], [10.15, 7.222, 5.742], [4.448, 4.029, 9.649], [7.643, 7.976, 5.82], [10.284, 6.216, 9.27], [6.54, 6.491, 7.618], [8.519, 3.264, 5.45], [5.892, 10.381, 9.434], [0.562, 9.147, 12.203], [5.299, 6.483, 8.63], [2.772, 0.63, 7.42], [1.724, 0.951, 11.512], [0.445, 0.267, 12.441], [7.267, 3.893, 7.672], [9.726, 9.904, 8.891], [1.892, 5.354, 11.147], [4.418, 3.445, 8.121], [9.18, 8.419, 6.246], [9.658, 9.838, 5.57], [4.358, 3.107, 6.551], [4.987, 6.878, 5.539], [2.139, 1.494, 8.649], [1.936, 4.728, 14.181], [1.559, 10.446, 6.578], [7.023, 6.937, 13.271], [0.732, 6.16, 6.31], [6.57, 6.749, 6.029], [5.039, 7.922, 9.324], [3.713, 6.039, 6.202], [9.44, 8.628, 7.865], [3.912, 6.239, 7.806], [4.879, 2.815, 10.634], [4.539, 9.476, 9.372], [1.902, 7.021, 11.518], [8.556, 4.02, 8.627], [9.779, 0.637, 7.814], [6.988, 1.331, 11.338], [9.915, 6.706, 12.603], [2.232, 6.563, 5.809], [0.289, 2.417, 10.063], [5.504, 5.275, 9.683], [0.52, 0.572, 14.024], [8.421, 3.155, 10.004], [0.276, 7.624, 11.683], [7.074, 5.351, 5.379], [8.817, 5.601, 8.95], [9.634, 3.512, 12.337], [9.993, 3.36, 6.141], [0.544, 5.196, 10.284], [3.719, 9.73, 10.746], [3.708, 4.437, 5.854], [0.622, 10.132, 9.669], [3.584, 1.677, 6.462], [1.774, 4.658, 12.576], [7.146, 3.866, 6.047], [3.085, 4.703, 10.274], [4.726, 7.737, 12.979], [8.458, 10.096, 9.863], [6.275, 8.368, 13.0], [5.812, 2.971, 5.817], [0.755, 5.05, 19.996], [0.784, 6.567, 23.568], [7.788, 6.567, 23.561], [4.287, 10.448, 22.09], [6.036, 2.613, 23.191], [7.787, 10.45, 22.092], [6.037, 4.083, 21.798], [9.539, 6.612, 21.605], [9.536, 2.612, 23.198], [4.284, 4.392, 20.02], [5.759, 6.439, 17.666], [7.513, 1.516, 16.232], [2.592, 8.683, 19.586], [6.038, 6.611, 21.605], [9.537, 4.084, 21.807], [2.385, 3.922, 19.378], [4.431, 7.638, 18.981], [5.466, 3.129, 15.638], [7.235, 3.756, 16.329], [7.787, 5.198, 22.088], [7.783, 3.76, 23.618], [0.948, 9.906, 19.983], [0.787, 5.2, 22.094], [6.079, 8.86, 19.61], [1.824, 8.543, 15.831], [1.186, 1.256, 16.464], [2.207, 6.773, 16.667], [0.858, 0.806, 18.439], [3.058, 2.224, 18.359], [6.022, 9.966, 17.874], [2.533, 1.364, 21.608], [2.536, 9.336, 21.807], [9.491, 3.984, 19.127], [0.648, 2.635, 19.226], [9.565, 0.209, 17.949], [0.785, 10.45, 22.094], [6.038, 1.36, 21.608], [4.298, 0.613, 18.135], [2.533, 6.614, 21.61], [1.393, 3.368, 14.878], [4.287, 5.199, 22.089], [5.744, 1.923, 18.58], [4.288, 6.565, 23.564], [7.625, 10.114, 19.944], [9.536, 9.335, 21.802], [4.288, 3.758, 23.616], [1.409, 7.463, 18.517], [6.038, 9.332, 21.801], [6.219, 3.493, 19.759], [7.777, 4.859, 20.067], [2.533, 4.801, 17.585], [0.786, 1.318, 23.569], [4.198, 6.781, 16.323], [7.718, 0.879, 18.245], [2.536, 2.612, 23.194], [9.477, 5.723, 18.154], [7.785, 9.009, 23.618], [0.784, 9.01, 23.619], [3.92, 0.785, 16.058], [2.559, 9.986, 18.047], [2.147, 10.337, 15.264], [2.535, 7.863, 23.195], [4.287, 9.007, 23.618], [0.787, 3.76, 23.621], [3.044, 10.085, 13.525], [7.787, 1.318, 23.568], [4.295, 10.078, 19.975], [4.286, 1.316, 23.563], [2.537, 4.085, 21.805], [9.536, 1.363, 21.611], [6.037, 7.861, 23.191], [9.536, 7.862, 23.191], [3.142, 8.531, 12.244], [6.673, 5.818, 15.971], [8.392, 5.159, 12.988], [3.302, 3.121, 16.199], [6.131, 4.538, 18.049], [8.451, 3.928, 14.792], [1.381, 5.987, 15.026], [8.017, 2.45, 19.468], [3.627, 0.736, 12.065], [9.999, 2.371, 15.34], [5.201, 6.011, 14.364], [6.382, 9.462, 14.176], [9.134, 3.236, 17.261], [7.185, 7.475, 18.684], [9.684, 7.298, 19.328], [5.843, 0.896, 14.895], [3.531, 4.638, 14.476], [6.734, 9.13, 11.61], [5.049, 1.715, 12.954]]}, "structure_after_r2SCAN": {"cell_angstrom": [10.5, 10.5, 29.0], "elements": "Si Si Si Si O Si O O O O O O O O Si O Si O O O O Si Si O Si O Si Si O Si O Si O O Si O O Si Si O Si O O O Si O Si O O O O O O O O Si O O O Si O O O O O O Si O O O Si O O O O Hf Hf Hf O O Hf O Hf O Hf O O Hf O O Hf Hf O O Hf Hf O O Hf Hf O O O O Hf O O Hf O Hf O O Hf O O O O O O O Hf O O O O Hf Hf O O O O O Hf Hf O O O O O O O O Hf Hf Mg O Tb Tb O O O O Mg Tb Tb O O O Tb Tb O O O", "tags": "1011010101001010100110011001000000101001000111001101111100101101010111101222222221111221111221211111112211122121212122121112112122111222121222221111111111111111111", "positions_angstrom": [[6.008, 2.485, 11.888], [0.029, 0.477, 6.37], [7.057, 10.34, 10.609], [1.231, 1.093, 9.913], [0.359, 4.674, 5.731], [9.505, 2.52, 11.082], [9.82, 3.483, 7.753], [9.723, 1.024, 11.953], [0.684, 6.24, 7.94], [6.574, 3.808, 12.596], [0.181, 1.954, 5.718], [3.672, 9.9, 8.022], [10.234, 7.526, 10.178], [10.15, 7.222, 5.742], [4.51, 4.008, 9.638], [7.643, 7.976, 5.82], [10.295, 6.168, 9.275], [6.54, 6.491, 7.618], [8.519, 3.264, 5.45], [5.902, 10.422, 9.453], [0.645, 9.097, 12.095], [5.299, 6.483, 8.63], [2.772, 0.63, 7.42], [1.776, 0.903, 11.496], [0.536, 0.184, 12.444], [7.267, 3.893, 7.672], [9.726, 9.904, 8.891], [1.903, 5.239, 11.089], [4.418, 3.445, 8.121], [9.18, 8.419, 6.246], [9.658, 9.838, 5.57], [4.358, 3.107, 6.551], [4.987, 6.878, 5.539], [2.139, 1.494, 8.649], [1.999, 4.389, 14.057], [1.559, 10.446, 6.578], [7.232, 6.708, 12.93], [0.732, 6.16, 6.31], [6.57, 6.749, 6.029], [5.093, 7.938, 9.284], [3.713, 6.039, 6.202], [9.44, 8.628, 7.865], [3.912, 6.239, 7.806], [5.036, 2.82, 10.596], [4.572, 9.473, 9.336], [1.979, 6.9, 11.444], [8.556, 4.02, 8.627], [9.779, 0.637, 7.814], [7.086, 1.29, 11.408], [10.173, 6.683, 12.778], [2.232, 6.563, 5.809], [0.26, 2.333, 10.06], [5.51, 5.292, 9.694], [0.766, 0.264, 14.035], [8.396, 3.065, 9.939], [0.385, 7.552, 11.693], [7.074, 5.351, 5.379], [8.817, 5.601, 8.95], [9.573, 3.62, 12.173], [9.993, 3.36, 6.141], [0.573, 5.102, 10.211], [3.725, 9.645, 10.687], [3.708, 4.437, 5.854], [0.64, 10.094, 9.64], [3.584, 1.677, 6.462], [1.74, 4.471, 12.469], [7.146, 3.866, 6.047], [3.124, 4.599, 10.258], [4.874, 7.344, 12.72], [8.493, 10.105, 9.897], [6.368, 8.067, 12.841], [5.812, 2.971, 5.817], [1.192, 4.8, 19.743], [1.277, 6.23, 23.292], [8.28, 6.23, 23.285], [4.78, 10.111, 21.814], [6.529, 2.275, 22.915], [8.279, 10.113, 21.816], [6.529, 3.746, 21.522], [10.031, 6.274, 21.329], [10.028, 2.275, 22.921], [4.738, 4.131, 19.742], [6.286, 6.288, 17.122], [7.907, 1.159, 15.854], [3.132, 8.373, 19.268], [6.53, 6.274, 21.329], [10.03, 3.746, 21.531], [2.836, 3.64, 19.144], [4.979, 7.402, 18.561], [5.707, 2.854, 15.375], [7.465, 3.363, 16.115], [8.28, 4.861, 21.812], [8.275, 3.423, 23.342], [1.465, 9.59, 19.688], [1.28, 4.863, 21.817], [6.642, 8.586, 19.263], [2.198, 8.17, 15.62], [1.786, 1.061, 16.311], [2.645, 6.393, 16.394], [1.451, 0.555, 18.265], [3.477, 1.877, 18.252], [6.562, 9.809, 17.632], [3.026, 1.026, 21.332], [3.028, 8.999, 21.531], [9.88, 3.563, 19.045], [1.09, 2.357, 19.045], [10.118, 0.241, 17.565], [1.277, 10.113, 21.818], [6.531, 1.023, 21.332], [4.824, 0.376, 17.89], [3.025, 6.277, 21.334], [1.499, 3.007, 14.704], [4.779, 4.862, 21.813], [6.267, 1.855, 18.095], [4.781, 6.228, 23.288], [8.166, 9.857, 19.647], [10.028, 8.997, 21.526], [4.78, 3.42, 23.34], [1.94, 7.114, 18.244], [6.53, 8.995, 21.525], [6.664, 3.364, 19.428], [8.258, 4.694, 19.771], [2.93, 4.437, 17.339], [1.278, 0.98, 23.292], [4.601, 6.378, 15.95], [8.213, 0.763, 18.055], [3.029, 2.275, 22.918], [10.002, 5.124, 17.818], [8.278, 8.672, 23.342], [1.276, 8.673, 23.343], [4.356, 0.457, 15.862], [3.092, 9.678, 17.742], [2.534, 9.986, 15.17], [3.028, 7.525, 22.919], [4.78, 8.67, 23.342], [1.279, 3.423, 23.345], [3.3, 9.811, 13.4], [8.279, 0.98, 23.291], [4.811, 9.775, 19.682], [4.778, 0.978, 23.287], [3.029, 3.748, 21.529], [10.028, 1.026, 21.335], [6.529, 7.524, 22.915], [10.028, 7.524, 22.915], [3.339, 8.302, 12.114], [7.122, 5.438, 15.436], [8.738, 5.155, 13.338], [3.504, 2.732, 15.92], [6.582, 4.47, 17.738], [8.927, 3.509, 14.82], [1.502, 5.633, 14.956], [8.339, 2.158, 19.573], [3.668, 0.587, 12.01], [10.21, 1.807, 15.465], [5.469, 5.419, 13.888], [6.46, 9.013, 14.133], [9.107, 2.685, 17.356], [7.714, 7.259, 18.225], [10.244, 6.724, 19.021], [6.178, 0.574, 14.616], [3.612, 4.3, 14.244], [6.73, 9.084, 11.57], [5.065, 1.585, 12.869]]}, "notes_on_the_results": {"known_limit": "Where our DFT code holds a lanthanide's 4f shell in the core, it uses pslibrary's PAW files with an added f projector. That projector was set by agreement with VASP, so a repeat in VASP isn't wholly independent. "}, "run_times": ["melt and quench of 2 cells with the learned potential PET-MAD, 64 runs (163 atoms): 2,876 to 5,284 s each on 4 vCPUs (AMD EPYC, Intel Xeon).", "r²SCAN relaxation in our DFT code, 128 runs (163 atoms): 132 to 1,214 s each on 16 vCPUs (AMD EPYC, Intel Xeon).", "HSE06 single point in our DFT code, 4 runs (163 atoms): 536 to 1,090 s each on 16 vCPUs (AMD EPYC, Intel Xeon)."]}